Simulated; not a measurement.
{"formula": "Nb2PdAl3", "space_group": "P6_3/mmc", "property": "electric field gradients and quadrupole couplings", "method": {"name": "r²SCAN", "program": "our DFT code", "known_error": "In our tests on 74 crystals, 83 quadrupole couplings of various elements lay typically 10% from the measured ones, and within 25% four times in five, though small ones can be far off."}, "notes": ["The gradients are for atoms at rest. Vzz is the tensor's principal value of largest size. A coupling is the size of eQVzz/h, for the isotope's tabulated quadrupole moment Q (Stone, IAEA, INDC(NDS)-0833, 2021).", "The gradient at Pd is what is left of large parts that cancel. In our repeats of gradients over 0.3 × 10²¹ V/m² that passed our other checks, our DFT code's and VASP's sizes differed by over a quarter at 3 of 36 sites of Pd and 12 of 55 of Pt."], "caution": "Some of these results are doubtful; see the notes after them.", "structure": {"cell": {"a": 5.213, "c": 7.952}, "sites": [["Nb", "4f", "1/3", "2/3", 0.0724], ["Pd", "2a", 0, 0, 0], ["Al", "6h", 0.8291, 0.6582, 0.25]], "relaxed_in": "r²SCAN", "starting_structure": "a calculated one from the Open Quantum Materials Database"}, "values": {"sites": {"Nb": {"Vzz_1e21_V_per_m2": -2.85, "asymmetry": 0.0, "isotope": "93Nb", "quadrupole_coupling_size_MHz": 22.1, "highest_NQR_line_MHz": 3.68}, "Pd": {"Vzz_1e21_V_per_m2": 5.91, "asymmetry": 0.0, "isotope": "105Pd", "quadrupole_coupling_size_MHz": 94.3, "highest_NQR_line_MHz": 28.3}, "Al": {"Vzz_1e21_V_per_m2": -0.98, "asymmetry": 0.64, "Vzz_axis": "along c", "isotope": "27Al", "quadrupole_coupling_size_MHz": 3.48, "highest_NQR_line_MHz": 0.979}}}, "ground_state": {"method": "r²SCAN", "program": "our DFT code", "energy_above_hull_meV_per_atom": 0, "magnetic_order": "none"}, "notes_on_the_results": {"notes": ["By Löwdin's projections, Al's p orbital along the axis of Vzz holds 0.89 electrons, and the two across it 0.75 each on average. These counts move charge from anions to cations, so they compare only between sites with like neighbours, and to about 0.03 electron. In our tests an imbalance of under 0.2 electron followed the gradient poorly.", "At Nb and Pd, a coarser mesh of k-points may change the gradient by up to a quarter, or by 0.04 × 10²¹ V/m² where it is small."]}, "run_times": {"this_property": ["Our DFT code, r²SCAN single point with electric field gradients (12 atoms, 1,152 k-points): 5 s on 16 vCPUs (AMD EPYC).", "Our DFT code, r²SCAN single point with electric field gradients (12 atoms, 700 k-points): 11 s on 4 vCPUs (AMD EPYC).", "Our DFT code, r²SCAN single point (12 atoms, 700 k-points): 17 s on 4 vCPUs (AMD EPYC).", "Together these used 3.2 vCPU-minutes."]}}